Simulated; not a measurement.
{"formula": "Sr2NiZn2P3", "space_group": "P6_3/mmc", "property": "electric field gradients and quadrupole couplings", "method": {"name": "r²SCAN", "program": "dft", "known_error": "In our tests on 74 crystals, none a known magnet or with a U, 83 quadrupole couplings lay typically 10% from the measured ones, but small ones can be far off, and in four salts with nearly degenerate d orbitals Fe's Mössbauer splittings were mostly 1.6 to 3 times too large."}, "notes": ["The gradients are for atoms at rest. Vzz is the tensor's principal value of largest size. A coupling is the size of eQVzz/h, for the isotope's tabulated quadrupole moment Q (Stone, IAEA, INDC(NDS)-0833, 2021). A site's number counts its element's sites in the structure's order.", "The gradients are those of the magnetic state, whose order, uneven filling of the orbitals or slight distortion can give a site a gradient or an asymmetry that the structure's symmetry forbids. Where it makes a site's atoms differ, the largest is given. An NQR line leaves out the hyperfine field of that order, which would split it."], "caution": "Some of these results are doubtful; see the notes after them.", "values": {"sites": {"Sr": {"Vzz_1e21_V_per_m2": -3.27, "asymmetry": 0.0, "isotope": "87Sr", "quadrupole_coupling_size_MHz": 24.1, "highest_NQR_line_MHz": 4.01}, "Ni": {"Vzz_1e21_V_per_m2": null}, "Zn": {"Vzz_1e21_V_per_m2": 2.15, "asymmetry": 0.0, "Vzz_axis": "along c (towards a neighbouring P)", "isotope": "67Zn", "quadrupole_coupling_size_MHz": 6.34, "highest_NQR_line_MHz": 1.9}, "P1": {"Vzz_1e21_V_per_m2": -1.82, "asymmetry": 0.0}, "P2": {"Vzz_1e21_V_per_m2": -0.39, "asymmetry": 0.0}}}, "structure": {"cell": {"a": 4.012, "c": 23.153}, "sites": [["Sr", "4e", 0, 0, 0.155], ["Ni", "2c", "1/3", "2/3", 0.25], ["Zn", "4f", "1/3", "2/3", 0.5396], ["P", "2d", "1/3", "2/3", 0.75], ["P", "4f", "1/3", "2/3", 0.0693]], "relaxed_in": "r²SCAN", "starting_structure": "a calculated one, made by putting other elements into a structure from the Materials Project or the Crystallography Open Database and relaxing it with the learned potential PET-OMat"}, "ground_state": {"method": "r²SCAN", "program": "dft", "energy_above_hull_meV_per_atom": 40, "magnetic_order": "ferromagnetic", "kind_of_order_is_decided_in_this_method": false}, "notes_on_the_results": {"notes": ["In 10²¹ V/m², Vzz comes out as −0.05 (asymmetry 0.00) at Ni. That isn't given as a value, since it changes much with the k-points.", "At Sr, P1 and P2, a coarser mesh of k-points may change the gradient by up to a quarter, or by 0.04 × 10²¹ V/m² where it is small.", "The remaining notes are on the crystal's structure and ground state.", "The magnetic order is undecided, since the lowest states are too close to rank with confidence. DFT often gives a metal weak moments that the real one lacks, so this one's may not be real."]}, "run_times": {"this_property": ["r²SCAN single point with electric field gradients, 2 runs (16 atoms, spin-polarised): 37 s (432 k-points) and 51 s (768 k-points) on 16 vCPUs (AMD EPYC)."]}}